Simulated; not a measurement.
{"what": "One Ar atom of 50 eV hits a rearranged form of amorphous SiO₂ with F, at 55° from the normal, as an ion from a plasma would", "aimed_at": "point 1 of an evenly scattered sequence, travelling at 198° from the x axis", "series": "Other records change one of the energy, the projectile, the angle, the aim and the surface.", "method": "Born–Oppenheimer dynamics on r²SCAN forces from plane-wave PAW DFT in VASP, at a cutoff of 400 eV, with the PAW files O_GW_new, Si_GW, H_GW, F_GW_new and Ar_GW, the Γ point, Gaussian smearing of 0.08 eV and no dipole correction. Our script moved the atoms by velocity Verlet, with a varying time step. The slab was relaxed in r²SCAN, to forces of 0.12 eV/Å, and starts at rest, with no thermal or zero-point motion. The Ar arrives as a neutral atom with 50 eV far from the surface, and stands for an ion that has been neutralised on its way in. The atoms at the slab's back are on weak springs, with friction and a mass of at least 16 daltons, so that they take up the shock as a deep solid would. Atoms over 6.8 Å to the side of the first contact have a weaker friction, which takes up what would have spread sideways, unless the projectile has touched them or they're off their sites. Spin-polarised states are tried as atoms come loose. They're also tried every 70 steps while a bond is broken. From 132 fs on, up to 32 more trials come every four steps while a recoil of B, C, N, O, S, Se, Mo or W that has been torn from its bonds has no moment, or has come back with a high spin (when a lower one is tried), and up to 20 of them every ten steps while a bond is broken and there's no spin. A torn recoil counts as loose. If a trial's state is lower, and the atom or group that gains the moment is loose, that gets the difference back as motion, having been pulled back by too high a state. Otherwise the difference is lost. Whatever comes clear of the slab is taken out of the cell, and its energy is corrected for the rest of its way by calculating it and the slab apart. The run ends 60 fs after the last atom had 1 eV or was on its way out, or at a limit of time or steps. It goes on for up to 510 fs after the hardest collision while a halogen, or a projectile heavier than He, is driven in and most of the energy is potential, since it may then rebound. If a bond has changed, an atom other than H is over 2 Å from its place, or the slab has gained or lost an atom, it's then relaxed with its back held, which is a sudden quench.", "surface": "The slab was cut from a glass that the learned potential PET-MAD-S 1.6 quenched from the melt, and that r²SCAN+rVV10 relaxed to zero stress. Its lower part is held, and the cut bonds there are capped with H or OH. That potential chose which silanols to condense, and annealed the top, and r²SCAN+rVV10 then chose among several forms. F took the place of every silanol's OH, and one Si bears two. This is one patch of 1.5 nm² of one glass, whose sites differ from each other and from other patches'. It has strained small rings, and hollows about 5 Å deep. Its highest filled level lies at its back. All that, and any count in its name, describes the surface as it was first made. A further search with nothing added, on learned potentials and then in DFT, found a rearranged form, which is the start here. Its energy against the first, in eV a cell, is -1.61 in r²SCAN+rVV10, -1.81 in RPBE and -1.60 in rev-vdW-DF2. Back bonds broken: 3 Si–O. New ones: 3 Si–O. A real surface needn't have this form. For this impact it was repeated sideways, to 2 times the area. The cell is Si₅₈O₁₀₈F₁₂H₁₂, over 290 Å², and 10.7 Å thick. Here only 38 atoms count as its back, and the rest are free.", "known_errors": "This is one trajectory, and no yield or mean. The first collision changes smoothly with the aim and the energy, but what leaves and what damage stays can change wholly with a shift of a few tenths of an Å, as a real surface's vibrations would bring. The surface is undamaged, where one under a plasma is soon disordered. The electrons stay in their ground state, so an ion's neutralisation energy and any heating of the electrons are left out. Along the part of its path that lies no more than 1 Å outside the slab, Lindhard and Scharff's formula puts the projectile's loss to them at 4.8 eV (10% of its energy), which is only a rough guide for so slow an atom, and ignores the slab's gap, which should lessen it. The usual cells' sizes and frictions were tested with the learned potential NEP89 and a ZBL repulsion, on 780 impacts of Ar at 25 to 75 eV on 13 surfaces, against cells of about 800 to 1,500 atoms, which for the amorphous ones were wider but no deeper. The projectile's fate was the same in 97%, and the energy that it kept differed by a mean 0.4% of the impact's. Where either cell lost an atom off its top, both lost as many in about 70%. The counts of broken bonds differed by 28% of their mean. This sort of impact hasn't been checked against measurements.", "depths": "Depths count down from the host's top, which is the highest atom of its own elements in the slab at rest, outside any loose molecule, and are negative above that. Bonds are judged by distance.", "first_atoms_near_the_line_of_flight_in_r²SCAN": [{"atom": "F", "depth_Å": 0.0, "off_the_line_by_Å": 1.37, "bonded_to": "1 Si", "its_shortest_bond_Å": 1.57, "Bader_charge_e": -0.82}, {"atom": "O", "depth_Å": 3.79, "off_the_line_by_Å": 0.6, "bonded_to": "2 Si", "its_shortest_bond_Å": 1.61, "Bader_charge_e": -1.62}, {"atom": "O", "depth_Å": 3.55, "off_the_line_by_Å": 1.99, "bonded_to": "2 Si", "its_shortest_bond_Å": 1.62, "Bader_charge_e": -1.61}, {"atom": "Si", "depth_Å": 4.48, "off_the_line_by_Å": 1.19, "bonded_to": "4 O", "its_shortest_bond_Å": 1.61, "Bader_charge_e": 3.24}], "the_hardest_collision": {"about": "The step with the greatest force on the projectile, before anything had left. Its potential energy counts from the slab at rest and the projectile far away, and is a single point in each method on r²SCAN's structures.", "fs": 55.2, "depth_Å": 2.4, "nearest_atom": "O", "distance_Å": 1.54, "r²SCAN_force_eV_per_Å": 33.5, "the_projectile's_kinetic_energy_eV": 23.04, "potential_energy_eV": {"r²SCAN": 18.02, "r²SCAN+rVV10": 17.83, "PBEsol": 16.95, "RPBE": 18.16}, "the_methods'_spread": "1.21 eV, which is 2% of the impact's energy"}, "starting_structure": {"about": "36 atoms at and beneath the first contact, relaxed in r²SCAN. All places are in Cartesian Å, with x and y from the aim, and z from the host's top. The line of flight crosses x = y = 0 at z = 2.78.", "cell": [[11.864, 12.041, 0.0], [-12.232, 12.041, 0.0], [0.0, 0.0, 24.7]], "r²SCAN_gap_on_these_k-points_eV": 6.52, "atoms": ["F -3.18 -2.47 0.00", "F 0.85 -3.90 -0.19", "F -4.57 3.12 -0.51", "Si 1.18 3.33 -0.76", "O -1.56 -4.11 -1.17", "O 0.21 2.14 -1.27", "Si -2.95 -3.28 -1.33", "Si -5.69 3.87 -1.35", "F 0.36 -0.43 -1.39", "Si 0.03 -4.22 -1.49", "O -4.24 -4.23 -1.55", "O 0.55 -5.66 -2.00", "Si 0.29 0.87 -2.26", "Si -5.09 -5.38 -2.29", "O -2.91 -2.21 -2.56", "O 0.44 -3.18 -2.65", "O -5.55 3.50 -2.91", "O -1.08 0.76 -3.13", "O 1.63 0.96 -3.16", "O -3.22 2.38 -3.39", "O -2.25 -4.27 -3.90", "Si -4.64 2.79 -4.04", "Si -2.48 -2.68 -4.05", "Si -1.85 1.82 -4.07", "Si 0.32 -2.80 -4.21", "O -0.73 2.95 -4.32", "Si -2.82 -5.72 -4.33", "O -1.07 -1.99 -4.44", "O -5.52 1.52 -4.56", "O 1.57 -1.85 -4.59", "O 0.31 -4.16 -5.13", "O -3.53 -2.48 -5.23", "O -2.38 1.22 -5.46", "O -5.65 -1.43 -6.07", "Si -4.65 -2.65 -6.39", "Si -2.19 0.96 -7.03"]}, "run_times": ["r²SCAN relaxation in VASP, 2 runs (190 atoms): 3,731 to 4,796 s each on 32 vCPUs (AMD EPYC, Intel Xeon).", "single points of a free atom or molecule in VASP, in several spin states (r²SCAN), 2 runs (1 atoms): 32 to 85 s each on 16 vCPUs (AMD EPYC).", "a leg of a r²SCAN trajectory in VASP, 9 runs (191 atoms): 2,050 to 27,156 s each on 32 vCPUs (AMD EPYC, Intel Xeon).", "single points in VASP (r²SCAN, r²SCAN+rVV10, PBEsol, RPBE), 2 runs (190 to 191 atoms): 711 to 1,447 s each on 32 vCPUs (AMD EPYC).", "single points of a free atom or molecule in VASP, in several spin states (r²SCAN, r²SCAN+rVV10, PBEsol, RPBE) (1 atoms): 54 s on 16 vCPUs (AMD EPYC).", "r²SCAN single point in VASP, with Bader's charges by critic2 (190 atoms): 680 s on 32 vCPUs (AMD EPYC)."]}